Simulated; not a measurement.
{"formula": "KMgBr2Cl", "space_group": "P2_1/m", "property": "refractive index and optical absorption", "method": {"name": "r²SCAN+rVV10 by independent particles, moved to HSE06's gap, without excitons, local fields, phonons or spin–orbit coupling", "program": "dft", "known_error": "In our tests on 54 crystals with direct gaps over 1.2 eV, it missed the refractive index measured below the gap by 3% on average, while Abbe numbers were about a quarter too high, and absorption near the edge was often only half the measured."}, "notes": ["The onsets rest on HSE06's gap, which is too narrow in such halides, and leave out excitons, which lower a real edge and so take back part of that error. In our tests on five, that gap lay from 1.5 eV under the measured edge of absorption to 0.3 above it.", "The remaining notes are on the crystal's structure and ground state.", "The gap of a halide in r²SCAN+rVV10 is typically 25 to 35% too narrow, by our tests."], "values": {"refractive_index_at_long_wavelengths": 1.72, "electronic_permittivity": 2.96, "refractive_index_at_589_nm": 1.75, "refractive_index_at_589_nm_by_polarisation": {"at 4° from a": 1.73, "nearly perpendicular to the ab plane": 1.75, "along b": 1.76}, "birefringence_at_long_wavelengths": 0.022, "birefringence_at_589_nm": 0.025, "abbe_number": 40, "onset_of_direct_absorption_at_1_per_μm_eV": 5.65, "onset_above_band_gap_eV": 0.14, "onset_of_direct_absorption_at_10_per_μm_eV": 6.45, "direct_absorption_at_589_nm_per_μm": 0, "efficiency_of_an_ideal_solar_cell_0.5_μm_thick_by_direct_absorption_percent": 0.0}, "structure": {"cell": {"a": 8.507, "b": 4.028, "c": 8.333, "beta": 100.3}, "sites": [["K", "2e", 0.1952, 0.25, 0.3536], ["Mg", "2e", 0.3454, 0.25, 0.8294], ["Br", "2e", 0.5988, 0.25, 0.3646], ["Br", "2e", 0.6687, 0.25, 0.9456], ["Cl", "2e", 0.0697, 0.25, 0.7209]], "relaxed_in": "r²SCAN+rVV10", "starting_structure": "a calculated one from the Alexandria database"}, "ground_state": {"method": "r²SCAN+rVV10", "program": "dft", "energy_above_hull_meV_per_atom": 48, "magnetic_order": "none"}, "notes_on_the_results": {"notes": ["Every transition is moved up by 0.53 eV, which makes the least direct gap 5.58 eV, as in HSE06. The band gap in HSE06 is 5.51 eV, and without phonons nothing is absorbed between the two.", "The transition across r²SCAN+rVV10's least direct gap, at Γ, is allowed: its Kane energy 2|p|²/m is 2.58 eV, as a mean over polarisations. Another strong transition lies only 0.12 eV higher, and isn't counted.", "Some polarisation reaches 1 per μm at 5.59 eV, and at 5.91 eV all of them do, a spread of 0.32 eV. The first polarisation lies at 23° from c and the last at 35° from a, 88° apart.", "Up to 13 eV, the mean ε₂, smoothed by 0.1 eV, has a peak of 5.3 at 9.7 eV."]}, "run_times": {"this_property": ["HSE06 single point with band energies (10 atoms, 30 k-points, bands at 7 k-points): 10 s on 16 vCPUs (Intel Xeon).", "r²SCAN+rVV10 single point with independent-particle optics (10 atoms, 72 k-points, 91 bands, k·p interpolation between the k-points): 42 s on 4 vCPUs (Intel Xeon).", "r²SCAN+rVV10 single point with independent-particle optics (10 atoms, 72 k-points, 1 k-point for the optics, 29 empty bands): 23 s on 4 vCPUs (Intel Xeon).", "Together these used 7.0 vCPU-minutes."]}}